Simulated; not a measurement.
{"formula": "Y2(SeO3)3", "space_group": "P-1", "property": "relaxed structure and formation energy", "method": {"name": "r²SCAN", "program": "dft", "known_error": "On oxides and halides in our tests, it missed measured formation enthalpies by 0.07 eV per atom and volumes by 1% on average. Its competing phases and elements may have used any of our builds. Put on one zero, their energies agreed within 0.13 meV per atom in nine of ten, but about one magnetic run in fifty ended in another state."}, "notes": ["A learned potential took the relaxation's first steps, and DFT finished it. No distortion of lower symmetry was looked for, except any that an order of spins or orbitals brings, so the crystal may be unstable against one.", "The hull is built from a list of measured and predicted phases of these elements, in the same method. Most of those were relaxed by a learned potential and then loosely by DFT, which in a few left the potential's cell as it was.", "In our tests the cohesive energies of 22 transition metals missed by 0.4 eV per atom on average, and a compound carries its elements' errors in proportion.", "A label such as Y1 counts that element's sites, in the structure's order.", "The formation energy is relative to hcp Y (ferromagnetic in r²SCAN, unlike the real metal; the moments lower that metal by about 40 meV per Y atom), trigonal Se and O₂ molecules.", "The gap in r²SCAN is typically 20 to 30% too narrow, by our tests."], "caution": "Some of these results are doubtful; see the notes after them.", "values": {"formation_energy_eV_per_atom": -2.039, "energy_above_hull_meV_per_atom": 0, "cohesive_energy_eV_per_atom": 5.0, "band_gap_eV": 4.52, "gap_is_direct": false, "least_direct_gap_eV": 4.55, "density_g_per_cm3": 4.33, "volume_Å3_per_atom": 15.3, "magnetic_order": "none", "dimensions_of_bonding": 3, "is_polar": false, "nearest_neighbours_Å": {"Se–O": 1.66, "Y–O": 2.19}, "neighbours": {"Y1": "8 O at 2.27 to 2.58 Å", "Y2": "7 O at 2.19 to 2.45 Å [distorted YO₇ pentagonal bipyramid]", "Se1, Se2 and Se3": "3 O at 1.66 to 1.73 Å [SeO₃ trigonal pyramid]", "O1, O2, O3, O5, O8 and O9": "1 Se at 1.71 to 1.73 Å and 2 Y at 2.27 to 2.58 Å", "O4, O6 and O7": "1 Se at 1.66 to 1.68 Å and 1 Y at 2.19 to 2.30 Å"}, "shortest_distances_of_other_pairs_Å": {"Y–Y": 3.92}, "lowest_mixture_of_other_formulas": [{"formula": "Y2O2(SeO4)", "space_group": "I4_1/acd", "share_of_atoms": 0.643, "formation_energy_eV_per_atom": -2.561, "structure_is_by_analogy": true}, {"formula": "SeO2", "space_group": "P4_2/mbc", "share_of_atoms": 0.321, "formation_energy_eV_per_atom": -0.705, "structure_is_from": "the Materials Project"}, {"formula": "Se", "share_of_atoms": 0.036}], "energy_above_that_mixture_meV_per_atom": -166}, "measured": ["Measured on Y2(SeO3)3 (phase not stated): formation enthalpy -2900 kJ/mol, or -2.147 eV/atom (single crystal, 298.15 K, recalculated from dissolution enthalpy in HCl, solution calorimetry).", "Measured on Y2(SeO3)3 (phase not stated): formation enthalpy -2900 kJ/mol (single crystal, 298 K, solution calorimetry).", "Measured on Y2(SeO3)3 (phase not stated): formation enthalpy -2893 kJ/mol, or -2.142 eV/atom (298.15 K, derived from high-temperature equilibria, uncertainty 50 kJ/mol)."], "structure": {"cell": {"a": 7.026, "b": 8.078, "c": 8.993, "alpha": 71.35, "beta": 70, "gamma": 66.05}, "sites": [["Y", "2i", 0.1656, 0.2721, 0.4102], ["Y", "2i", 0.2408, 0.7372, 0.798], ["Se", "2i", 0.0739, 0.2245, 0.8014], ["Se", "2i", 0.3529, 0.2501, 0.0345], ["Se", "2i", 0.3876, 0.7605, 0.4129], ["O", "2i", 0.0167, 0.5945, 0.3495], ["O", "2i", 0.0941, 0.2874, 0.15], ["O", "2i", 0.1395, 0.0585, 0.6946], ["O", "2i", 0.1474, 0.7931, 0.0534], ["O", "2i", 0.1575, 0.7496, 0.5605], ["O", "2i", 0.33, 0.4354, 0.8826], ["O", "2i", 0.3433, 0.9867, 0.3459], ["O", "2i", 0.4335, 0.3058, 0.1662], ["O", "2i", 0.4664, 0.2926, 0.448]], "relaxed_in": "r²SCAN", "before_relaxation": {"source": "a guess, made by putting other elements into another crystal's structure, and relaxing or resizing it with learned potentials", "space_group": "P-1", "cell": {"a": 7.039, "b": 8.071, "c": 8.983, "alpha": 71.57, "beta": 70.23, "gamma": 66.21}, "sites": [["Y", "2i", 0.165, 0.2706, 0.4105], ["Y", "2i", 0.2418, 0.7372, 0.7983], ["Se", "2i", 0.0744, 0.2258, 0.8011], ["Se", "2i", 0.3505, 0.2499, 0.0351], ["Se", "2i", 0.3884, 0.7587, 0.4129], ["O", "2i", 0.0174, 0.594, 0.3499], ["O", "2i", 0.093, 0.2871, 0.1507], ["O", "2i", 0.1425, 0.0589, 0.6934], ["O", "2i", 0.1454, 0.7937, 0.054], ["O", "2i", 0.1606, 0.7448, 0.5611], ["O", "2i", 0.3282, 0.4351, 0.8835], ["O", "2i", 0.3389, 0.9854, 0.346], ["O", "2i", 0.4321, 0.305, 0.1673], ["O", "2i", 0.4659, 0.2912, 0.4484]]}}, "notes_on_the_results": {"notes": ["Through its 8 O, Y1 shares edges with 3 Y and 2 Se, and corners with 1 Y and 4 Se. Through its 7 O, Y2 shares edges with 2 Y and 1 Se, and corners with 1 Y and 5 Se. Through its 3 O, each Se shares an edge with 1 Y, and corners with 3 Y.", "Learned potentials relaxed some other structures of this formula and put them higher, and DFT didn't calculate them, so one may still be lower. The nearest is in space group P6_3/m, and is estimated to lie about 50 meV per atom higher.", "The relaxed crystal is itself among the listed phases, one built by analogy with a form of Ho₂Se₃O₉.", "No moments survive from a start with parallel spins.", "The band gap is indirect, from a point near k = (0.14, 0.1, −0.28) to the zone-boundary point k = (0, 0, 0.5). At their nearest, the two edges' k-points lie 0.17 Å⁻¹ apart. The least direct gap lies at the zone-boundary point k = (0, 0, 0.5). Here k is in the reciprocal axes of the conventional cell."]}, "run_times": {"relaxation_and_ground_state": ["The learned potential PET-MAD, first guess at the structure, which DFT may not use (28 atoms): 17 s on 4 vCPUs (AMD EPYC).", "r²SCAN single point, 2 runs (28 atoms): 10 s (24 k-points, spin-polarised) and 20 s (100 k-points) on 16 vCPUs (AMD EPYC).", "r²SCAN relaxation (28 atoms, 24 k-points, 6 steps): 13 s on 16 vCPUs (AMD EPYC).", "r²SCAN single point with band energies, 2 runs (28 atoms, 24 k-points): 13 s (bands at 22 k-points) and 28 s (bands at 105 k-points) on 16 vCPUs (AMD EPYC).", "Together these used 24 vCPU-minutes."]}}